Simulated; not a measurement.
{"formula": "Mg2FeSbO6", "space_group": "P2_1/m", "property": "altermagnetism and spin splitting", "method": {"name": "r²SCAN+U (U = 2.5 eV on Fe)", "program": "dft", "known_error": "Its classing of a given order agreed with a second analysis for all 137 antiferromagnets in our tests, so it is as sure as the calculated order and structure."}, "notes": ["The values leave out spin–orbit coupling.", "The remaining notes are on the crystal's structure and ground state.", "In our tests on oxides, the gap in r²SCAN with a U missed measured ones by 0.5 eV on average, and was about as often too wide as too narrow.", "r²SCAN+U can choose the wrong magnetic order, or give one to a crystal that really has none."], "caution": "The crystal's structure or ground state is in some doubt; see the notes after the results.", "values": {"is_altermagnet": false, "largest_spin_moment_within_a_sphere_μB": 4.01, "best_other_order_less_best_altermagnet_meV_per_magnetic_atom": -7.7}, "structure": {"cell": {"a": 5.143, "b": 7.54, "c": 5.339, "beta": 90.61}, "sites": [["Mg", "2e", 0.0184, 0.25, 0.5701], ["Mg", "2e", 0.5068, 0.25, 0.0376], ["Fe", "2a", 0, 0, 0], ["Sb", "2d", 0.5, 0, 0.5], ["O", "2e", 0.6384, 0.25, 0.429], ["O", "2e", 0.8787, 0.25, 0.9313], ["O", "4f", 0.1829, 0.0691, 0.3226], ["O", "4f", 0.3283, 0.069, 0.8105]], "relaxed_in": "r²SCAN+U (U = 2.5 eV on Fe)", "starting_structure": "a calculated one from the Alexandria database"}, "ground_state": {"method": "r²SCAN+U", "program": "dft", "energy_above_hull_meV_per_atom": 87, "magnetic_order": "antiferromagnetic"}, "notes_on_the_results": {"notes": ["In the calculated order, spins are opposed in all of the Fe–Fe pairs at 3.77 Å and in all at 5.14 Å. The real crystal's pattern can be another.", "It isn't an altermagnet, since a translation takes one spin's atoms to the other's, which makes the two spins' bands the same at every k-point. Of the orders that were searched, the best altermagnet lies 7.7 meV per Fe higher. That compares the best order of each sort on the structure and k-points of the search's rougher runs, and so leaves out what each gains by relaxing.", "The remaining notes are on the crystal's structure and ground state.", "Another structure of this formula, one from Alexandria in space group R3, lies 71 meV per atom below the crystal."]}}